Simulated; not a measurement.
{"formula": "K2TcBr2F4", "space_group": "C2/m", "property": "magnetic ground state among collinear orders", "method": {"name": "r²SCAN", "program": "dft", "known_error": "On insulators without a U in our tests, it told rightly whether a magnet has a net moment or is an antiferromagnet in 124 of 135, missed measured ordered moments by 0.4 μB on average, and gave an order to 9 of 22 that really have none. Its competing phases and elements may have used any of our builds. Put on one zero, their energies agreed within 0.13 meV per atom in nine of ten, but about one magnetic run in fifty ended in another state."}, "notes": ["The moments are spins alone, and a site's is that within a sphere whose radius is about 0.4 of its atom's shortest bond. That holds only a third to three quarters of a 4d or 5d ion's spin."], "caution": "Some of these results are doubtful; see the notes after them.", "values": {"magnetic_order": "antiferromagnetic", "kind_of_order_is_decided_in_this_method": true, "net_moment_μB_per_formula_unit": 0.0, "site_moments_μB": {"Tc": [1.7, -1.7], "F": [0.08, -0.08]}, "list_of_orders": [{"order": "the ground state's order (spins opposed in all of the Tc–Tc pairs at 5.04 Å, none at 6.08 Å and all at 6.98 Å)", "energy_meV_per_magnetic_atom": -1.6}, {"order": "spins opposed in none of the Tc–Tc pairs at 5.04 Å, none at 6.08 Å and all at 6.98 Å", "energy_meV_per_magnetic_atom": -1.5}, {"order": "spins opposed in all of the Tc–Tc pairs at 5.04 Å, all at 6.08 Å and half at 6.98 Å", "energy_meV_per_magnetic_atom": -1.2}, {"order": "spins opposed in none of the Tc–Tc pairs at 5.04 Å, all at 6.08 Å and half at 6.98 Å", "energy_meV_per_magnetic_atom": -1.1}, {"order": "parallel spins", "energy_meV_per_magnetic_atom": 0}]}, "structure": {"cell": {"a": 12.568, "b": 6.084, "c": 5.039, "beta": 92.19}, "sites": [["K", "4i", 0.3768, 0, 0.3539], ["Tc", "2a", 0, 0, 0], ["Br", "4i", 0.186, 0, 0.8227], ["F", "8j", 0.0434, 0.2353, 0.2414]], "relaxed_in": "r²SCAN", "starting_structure": "a calculated one from the Alexandria database"}, "ground_state": {"method": "r²SCAN", "program": "dft", "energy_above_hull_meV_per_atom": 50}, "notes_on_the_results": {"notes": ["By their coarse meshes of k-points, the list's energies can be several meV off.", "Spins are opposed in all of the Tc–Tc pairs at 5.04 Å and in none at 6.08 Å.", "This is the lowest state found from seven collinear starts. The list's distances and energies, per Tc, are from rougher runs with fewer k-points, on the structure relaxed from parallel spins. With the full k-points, and relaxed only where that promised a gain, this state lies 1.6 meV per Tc below parallel spins. Relaxing this order promised next to no gain, so its structure is the one to which the parallel start relaxed. The list leaves out further states, from −0.1 up.", "Without a U, the gap in r²SCAN of a compound with moments on an open d shell can be several times too narrow."]}}